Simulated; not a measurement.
{"formula": "LaYRh4In2", "space_group": "P-6m2", "property": "optical response and colour of a metal", "method": {"name": "r²SCAN", "program": "dft", "known_error": "In our tests on 21 metals, its reflectance near 633 nm missed the measured one by 4 percentage points in the median, but by 19 to 28 in copper, TiN and AuAl₂, and in an earlier test by 38 in VN."}, "notes": ["The spectrum is that of independent particles, without local fields or spin–orbit coupling. The free electrons' damping isn't calculated, but taken as 0.1 eV. The transitions between bands are smeared by 0.1 eV, and their lifetimes, which would smooth peaks and dips, are left out.", "A reflectance is a flat surface's at normal incidence, and the colour is that of its mirror reflection in daylight. They and ε are means over polarisations. The film is free-standing and has that mean ε, and the sunlight is AM1.5G. The sphere is far smaller than the wavelength, and a value for a range is a mean over photon energy.", "r²SCAN misplaces the f levels of La, so the transitions from or to them are unreliable.", "The lowest plasmon is taken as the first energy at which ε₁ rises through zero with an ε₂ under 2, or under 5 if that zero is sharp. The strongest peak of energy loss can lie far higher. Over 8 eV ε₁ often grazes zero, so the plasmon can be many eV wide, and another zero could have counted. Its energy hasn't been tested against measurement."], "structure": {"cell": {"a": 4.514, "c": 9.067}, "sites": [["La", "1a", 0, 0, 0], ["Y", "1d", "1/3", "2/3", 0.5], ["Rh", "2g", 0, 0, 0.3433], ["Rh", "2h", "1/3", "2/3", 0.1718], ["In", "2i", "2/3", "1/3", 0.2626]], "relaxed_in": "r²SCAN", "starting_structure": "a calculated one from the Open Quantum Materials Database"}, "values": {"unscreened_plasma_energy_of_free_electrons_eV": 3.41, "least_unscreened_plasma_energy_over_polarisations_eV": 2.91, "polarisation_of_plasmon_and_onset": "across c", "lowest_plasmon_eV": 11.63, "interband_onset_eV": null, "reflectance_percent": {"450 nm": 55, "550 nm": 59, "633 nm": 60, "650 nm": 60}, "permittivity_at_633_nm": {"ε1": -5.2, "ε2": 22}, "interband_ε2": {"0.5 eV": 89, "0.75 eV": 45, "1 eV": 36, "1.25 eV": 32, "1.5 eV": 30, "2 eV": 20, "3 eV": 11, "5 eV": 7.8}, "plasmonic_quality_−ε1/ε2_at_633_nm": 0.24, "colour_CIELAB": {"L*": 81, "a*": -1, "b*": 3, "C*": 3}, "sunlight_absorbed_by_an_opaque_piece_percent": 39, "daylight_through_a_10_nm_film_percent": 23, "width_of_hyperbolic_range_eV": 0.0, "absorption_of_a_small_sphere_in_water_um2_per_um3": {"400 to 700 nm": 17, "700 to 1350 nm": 4.9}, "mean_interband_ε2_from_800_to_2500_nm": 43}, "ground_state": {"method": "r²SCAN", "program": "dft", "energy_above_hull_meV_per_atom": 106, "magnetic_order": "none"}, "notes_on_the_results": {"notes": ["The free electrons' plasma energy is 3.41 eV (3.6 across c and 2.9 along c). The plasmon is given for light polarised across c, where the crystal conducts best. That polarisation's ε₁ first rises through zero at 1.14 eV, but with an ε₂ of 38 that is too damped to count as a plasmon. The lowest zero that is sharp, or has little loss, is the plasmon at 11.63 eV.", "Up to 8 eV, the mean ε₂ of the transitions between bands has a local peak of 10 at 4.5 eV. For light polarised across c, the ε₂ of the transitions between bands is already over 1 at 0.3 eV, the lowest energy that is looked at, so no onset is given. A clear window, in which it stays under 1 just above the plasmon, is looked for only where the plasmon lies under 5 eV.", "At 633 nm, by axis, ε is −8.4 + 22i across c and 1.4 + 20i along c. Depending on the polarisation, it reflects 63% across c and 53% along c, a contrast of 11 points by the unrounded values.", "The absorption of a small sphere of it in water has no strong, clear peak between 0.5 and 5 eV, but rises to 67 μm² per μm³ by 5 eV. The sphere's plasmon needs ε₁ near −3.5 and a small ε₂.", "From 1.15 eV to 2.31 eV, ε₁ is negative for one polarisation and positive for another, and that is the widest of several such stretches. But to count as hyperbolic it has to be larger in size than ε₂ in both, and no such range is 0.05 eV wide. Within that stretch it comes nearest at 1.68 eV, where ε is −8.6 + 28i across c and 5.7 + 19i along c."]}, "run_times": {"this_property": ["r²SCAN single point with independent-particle optics (8 atoms, 500 k-points, 143 bands, k·p interpolation between the k-points): 2.0 min on 4 vCPUs (Intel Xeon)."]}}